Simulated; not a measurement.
{"material": "amorphous Ti₀.₇Si₀.₃O₁.₄₅N₀.₃₆ on Si", "family": "amorphous insulators on silicon, germanium and other cubic channels", "design": {"channel": "Si", "host": "Ti", "guest": "Si", "share": 0.3, "nitrogen": 0.2}, "what": "one periodic stack of amorphous Ti₀.₇Si₀.₃O₁.₄₅N₀.₃₆ and Si(001), with two interfaces", "formula": "Ti30N18O75Si101", "method": "A stack is periodic, with two abrupt interfaces on Si(001), and has no native oxide, interlayer, hydrogen or fixed charge. The insulator has just enough extra anions to take the electrons of the faces' cut bonds. The insulator was melted and quenched between the faces by the learned potential PET-MAD, with every mass set to 25 u, under restraints that keep the channel whole, its back bonds free of anions, the anions apart and the film unpolarised. Then r²SCAN relaxed it for up to about eight steps at one k-point, with the channel's inner planes held, and lined up the two sides by the potentials at their atoms. The insulator's edges are medians over 6 cells of the glass alone, which PET-MAD quenched and r²SCAN relaxed. They are from PBE0 with 1/ε∞ of exact exchange, in one snapshot of PET-MAD's zero-point and 300 K vibrations. The channel's edges are HSE06's at r²SCAN's lattice, with the valence edge raised as spin–orbit coupling raises r²SCAN's. The code is our DFT code, but for the channel's lattice and spin–orbit shift and the glass's ε∞, which are VASP's.", "check_against_measurements": {"summary": "This method failed its check, against internal photoemission from one group on 12 channels and photoemission from seven groups on silicon. Between channels, a change in the insulator's conduction edge over the channel's valence edge was 0.68 eV off (root mean square), where 0.5 was allowed and predicting no change gives 0.70. A change of insulator was 0.69 eV off for electrons, against 0.64, and 0.87 for holes, against 0.92. Without silica, both were about twice as far off as predicting no change. Against internal photoemission, the conduction edges of insulators other than silica lay 0.5 eV too low on silicon, on average, and 0.5 eV too high on germanium. Barriers for holes were 0.7 eV too high on average, and Al₂O₃'s and HfO₂'s on silicon 0.9 to 2.3 eV too high. Nine of the alloy channels weren't compared, SiGe among them. The channel's gap, which the barrier for electrons subtracts, is unchecked, as are the density, the permittivity and the bonds.", "properties": {}}, "caveats": ["The potential feels no long-range field, and it sets where the ions near the interface end up, and so the interface's dipole. Melting eight pairs again in r²SCAN moved their mean barriers by up to 0.7 eV, and the standard errors leave that out.", "A stack has a gap if r²SCAN gives it over 0.3 eV at its one k-point. The others are averaged in, and the mean is unsound if they are the majority.", "By our own rule, a cell is partly crystallised if its cations' strongest Bragg peak is over half a perfect crystal's. Glassy ones have 0.15 to 0.4 of it, and some lie between.", "The hybrid's gaps of these glasses can miss those of real films by about 2 eV either way. Silica's is 9.9 eV against a measured 8.9 (Afanas'ev and Stesmans, 2000)."], "against_photoemission": "This very pair wasn't compared. In the check's TiO₂ on Si, the barrier for holes is 1.13 eV above one group's measured value. Nitrogen moves the valence edge, and this design may miss by another amount.", "this_stack": {"electron_barrier_ev": null, "hole_barrier_ev": null, "r2scan_gap_at_one_k_point_ev": 0.03}, "mean_of_all_stacks": {"electron_barrier_ev": null, "hole_barrier_ev": null, "percent_with_a_gap": 40.0}, "partly_crystallised": false, "strongest_bragg_peak_of_the_cations": 0.411, "mean_atom_of_the_channel_faces": {"bonds_to_insulator_anions": 1.938, "bonds_to_insulator_cations": 0.062, "bonds_along_the_face": 0.0, "share_with_under_four_bonds": 0.062}, "largest_force_left_ev_angstrom": 0.081, "quench_ps": 13.8, "structure_from_learned_potential": {"lattice_angstrom": [[10.88, 0.0, 0.0], [0.0, 10.88, 0.0], [0.0, 0.0, 31.562]], "sites_fractional": [["Si", 0.0231, 0.0223, 0.435], ["Si", 0.2269, 0.2164, 0.4386], ["Si", 0.9928, 0.4943, 0.433], ["Si", 0.2982, 0.7909, 0.4382], ["Si", 0.4909, 0.0023, 0.4239], ["Si", 0.6841, 0.2049, 0.4342], ["Si", 0.5163, 0.5305, 0.4261], ["Si", 0.7301, 0.7215, 0.4344], ["Si", 0.1275, 0.3692, 0.3929], ["Si", 0.3615, 0.1274, 0.3854], ["Si", 0.1309, 0.8761, 0.3931], ["Si", 0.3754, 0.6421, 0.387], ["Si", 0.6162, 0.3692, 0.3888], ["Si", 0.8653, 0.1223, 0.3937], ["Si", 0.6312, 0.8734, 0.3891], ["Si", 0.8692, 0.6173, 0.3886], ["Si", 0.9954, 0.2499, 0.3483], ["Si", 0.2444, 0.9954, 0.3443], ["Si", 0.0015, 0.7491, 0.3481], ["Si", 0.2487, 0.5011, 0.3477], ["Si", 0.4936, 0.249, 0.3442], ["Si", 0.7533, 0.9997, 0.3458], ["Si", 0.5045, 0.7556, 0.3437], ["Si", 0.746, 0.4934, 0.3451], ["Si", 0.125, 0.125, 0.3016], ["Si", 0.375, 0.375, 0.3016], ["Si", 0.125, 0.625, 0.3016], ["Si", 0.375, 0.875, 0.3016], ["Si", 0.625, 0.125, 0.3016], ["Si", 0.875, 0.375, 0.3016], ["Si", 0.625, 0.625, 0.3016], ["Si", 0.875, 0.875, 0.3016], ["Si", 0.0, 0.0, 0.2585], ["Si", 0.25, 0.25, 0.2585], ["Si", 0.0, 0.5, 0.2585], ["Si", 0.25, 0.75, 0.2585], ["Si", 0.5, 0.0, 0.2585], ["Si", 0.75, 0.25, 0.2585], ["Si", 0.5, 0.5, 0.2585], ["Si", 0.75, 0.75, 0.2585], ["Si", 0.125, 0.375, 0.2154], ["Si", 0.375, 0.125, 0.2154], ["Si", 0.125, 0.875, 0.2154], ["Si", 0.375, 0.625, 0.2154], ["Si", 0.625, 0.375, 0.2154], ["Si", 0.875, 0.125, 0.2154], ["Si", 0.625, 0.875, 0.2154], ["Si", 0.875, 0.625, 0.2154], ["Si", 0.0, 0.25, 0.1724], ["Si", 0.25, 0.0, 0.1724], ["Si", 0.0, 0.75, 0.1724], ["Si", 0.25, 0.5, 0.1724], ["Si", 0.5, 0.25, 0.1724], ["Si", 0.75, 0.0, 0.1724], ["Si", 0.5, 0.75, 0.1724], ["Si", 0.75, 0.5, 0.1724], ["Si", 0.125, 0.125, 0.1293], ["Si", 0.375, 0.375, 0.1293], ["Si", 0.125, 0.625, 0.1293], ["Si", 0.375, 0.875, 0.1293], ["Si", 0.625, 0.125, 0.1293], ["Si", 0.875, 0.375, 0.1293], ["Si", 0.625, 0.625, 0.1293], ["Si", 0.875, 0.875, 0.1293], ["Si", 0.9974, 0.0013, 0.086], ["Si", 0.2551, 0.2487, 0.0869], ["Si", 0.9945, 0.5041, 0.0864], ["Si", 0.247, 0.7551, 0.0863], ["Si", 0.4957, 0.0025, 0.086], ["Si", 0.7482, 0.2565, 0.0854], ["Si", 0.4971, 0.501, 0.0866], ["Si", 0.7503, 0.754, 0.0867], ["Si", 0.1278, 0.3766, 0.0472], ["Si", 0.3742, 0.1261, 0.0407], ["Si", 0.1227, 0.8785, 0.0426], ["Si", 0.3766, 0.6309, 0.0441], ["Si", 0.6233, 0.3854, 0.042], ["Si", 0.8786, 0.1335, 0.0434], ["Si", 0.6278, 0.8831, 0.0447], ["Si", 0.8706, 0.6302, 0.0426], ["Si", 0.0226, 0.2447, 0.0025], ["Si", 0.2217, 0.0258, 0.9992], ["Si", 0.0168, 0.7333, 0.001], ["Si", 0.2127, 0.5379, 0.0101], ["Si", 0.5177, 0.2411, 0.0006], ["Si", 0.7292, 0.0335, 0.0029], ["Si", 0.5176, 0.7429, 0.0035], ["Si", 0.7226, 0.5349, 0.9985], ["O", 0.2414, 0.2098, 0.9068], ["Ti", 0.7772, 0.0464, 0.577], ["N", 0.1708, 0.6034, 0.8277], ["O", 0.6787, 0.6219, 0.6743], ["O", 0.8321, 0.7686, 0.6366], ["O", 0.3868, 0.0366, 0.6144], ["Si", 0.9033, 0.8356, 0.5029], ["Ti", 0.609, 0.1648, 0.8263], ["O", 0.3254, 0.9444, 0.6904], ["O", 0.9007, 0.6129, 0.8156], ["O", 0.0039, 0.99, 0.7717], ["O", 0.0251, 0.4139, 0.8085], ["O", 0.188, 0.2666, 0.5703], ["O", 0.9198, 0.4214, 0.4708], ["Ti", 0.6539, 0.0018, 0.9084], ["O", 0.8699, 0.3111, 0.885], ["Ti", 0.8347, 0.3374, 0.5123], ["Ti", 0.3067, 0.5743, 0.8678], ["N", 0.4983, 0.0514, 0.924], ["O", 0.0125, 0.5458, 0.8871], ["O", 0.5629, 0.8476, 0.8867], ["Si", 0.6779, 0.781, 0.863], ["Ti", 0.5746, 0.4659, 0.5772], ["O", 0.3603, 0.4266, 0.8872], ["N", 0.9755, 0.0782, 0.9056], ["O", 0.1317, 0.4874, 0.611], ["N", 0.0816, 0.7666, 0.6264], ["O", 0.2194, 0.4428, 0.7595], ["O", 0.4791, 0.2219, 0.8549], ["O", 0.7291, 0.4033, 0.5524], ["O", 0.3125, 0.2701, 0.4784], ["N", 0.9838, 0.3366, 0.963], ["O", 0.3296, 0.6555, 0.6686], ["N", 0.1182, 0.6238, 0.981], ["Si", 0.8758, 0.1659, 0.8731], ["O", 0.9227, 0.1587, 0.8239], ["Si", 0.2725, 0.6941, 0.7987], ["O", 0.9781, 0.2979, 0.6386], ["O", 0.9568, 0.0623, 0.6964], ["O", 0.7075, 0.6327, 0.8676], ["Ti", 0.3562, 0.4104, 0.5082], ["O", 0.0734, 0.6058, 0.4547], ["Ti", 0.3892, 0.7063, 0.536], ["O", 0.7778, 0.9504, 0.7403], ["Ti", 0.9339, 0.9043, 0.9107], ["O", 0.2484, 0.4026, 0.6761], ["O", 0.7153, 0.2721, 0.4796], ["O", 0.3912, 0.1832, 0.6796], ["Ti", 0.4082, 0.3482, 0.6709], ["O", 0.7919, 0.7603, 0.4802], ["O", 0.2198, 0.8327, 0.8019], ["O", 0.4838, 0.8364, 0.5479], ["O", 0.7386, 0.4132, 0.7122], ["N", 0.1406, 0.0504, 0.8395], ["Ti", 0.6202, 0.4134, 0.7517], ["O", 0.9646, 0.8192, 0.7126], ["O", 0.3863, 0.0842, 0.5385], ["Si", 0.179, 0.9007, 0.8447], ["Ti", 0.0534, 0.4263, 0.6685], ["Si", 0.0971, 0.3592, 0.7671], ["O", 0.6212, 0.6221, 0.4477], ["O", 0.2497, 0.9802, 0.9505], ["Si", 0.7588, 0.498, 0.6703], ["N", 0.7228, 0.1212, 0.8718], ["N", 0.5666, 0.1103, 0.4551], ["Ti", 0.6622, 0.7413, 0.6301], ["Ti", 0.3978, 0.2695, 0.9028], ["O", 0.628, 0.6237, 0.592], ["Ti", 0.4127, 0.8009, 0.6955], ["Si", 0.9236, 0.9542, 0.7301], ["Ti", 0.1372, 0.6416, 0.5055], ["O", 0.9505, 0.9354, 0.4692], ["O", 0.617, 0.639, 0.9881], ["Si", 0.7511, 0.6277, 0.8164], ["O", 0.5195, 0.8244, 0.7387], ["Ti", 0.6432, 0.894, 0.7693], ["O", 0.6762, 0.53, 0.7884], ["Si", 0.3163, 0.065, 0.66], ["Ti", 0.5172, 0.9777, 0.5764], ["Ti", 0.1547, 0.0714, 0.9006], ["Ti", 0.0285, 0.8694, 0.5772], ["Ti", 0.2596, 0.5448, 0.714], ["O", 0.664, 0.926, 0.6035], ["N", 0.6232, 0.0907, 0.5496], ["O", 0.4465, 0.8109, 0.9658], ["N", 0.1763, 0.1033, 0.6399], ["Ti", 0.4097, 0.9136, 0.9202], ["N", 0.9742, 0.79, 0.9529], ["O", 0.5803, 0.0179, 0.8011], ["O", 0.7777, 0.4917, 0.9538], ["N", 0.2821, 0.7267, 0.4883], ["O", 0.5182, 0.8073, 0.6531], ["O", 0.7898, 0.1643, 0.6223], ["Si", 0.0457, 0.1043, 0.8016], ["O", 0.1137, 0.5921, 0.6894], ["O", 0.4548, 0.5494, 0.5438], ["O", 0.6318, 0.2781, 0.783], ["O", 0.4811, 0.4032, 0.6222], ["O", 0.4632, 0.2952, 0.9566], ["O", 0.026, 0.3708, 0.7214], ["O", 0.9473, 0.9998, 0.6087], ["O", 0.8592, 0.9153, 0.5449], ["O", 0.852, 0.1963, 0.5479], ["O", 0.4291, 0.4818, 0.4642], ["O", 0.2965, 0.9239, 0.876], ["Ti", 0.0908, 0.6908, 0.917], ["O", 0.3928, 0.6662, 0.8292], ["O", 0.9704, 0.39, 0.5599], ["Ti", 0.2042, 0.647, 0.6261], ["O", 0.2591, 0.6696, 0.9114], ["Ti", 0.0036, 0.1164, 0.6454], ["N", 0.0706, 0.8346, 0.8793], ["O", 0.2752, 0.6986, 0.5781], ["O", 0.4006, 0.901, 0.4482], ["O", 0.1145, 0.214, 0.7754], ["N", 0.1193, 0.1223, 0.4563], ["Ti", 0.9102, 0.4241, 0.9249], ["Si", 0.1195, 0.4023, 0.5654], ["Si", 0.0253, 0.5458, 0.833], ["O", 0.6319, 0.1452, 0.9946], ["O", 0.3078, 0.677, 0.7491], ["O", 0.1202, 0.1344, 0.9901], ["N", 0.1961, 0.482, 0.5272], ["O", 0.4886, 0.3263, 0.5366], ["O", 0.7308, 0.414, 0.6292], ["N", 0.016, 0.7547, 0.5295], ["N", 0.6989, 0.7768, 0.809], ["Ti", 0.8381, 0.3079, 0.5979], ["O", 0.1519, 0.9756, 0.562], ["O", 0.7626, 0.9826, 0.9556], ["Ti", 0.9611, 0.7185, 0.6664], ["Ti", 0.2446, 0.1049, 0.5769], ["Ti", 0.514, 0.1684, 0.5127], ["O", 0.9067, 0.5372, 0.6668], ["O", 0.7854, 0.8657, 0.8847], ["O", 0.4722, 0.4254, 0.7184]]}, "structure_after_r2scan": {"lattice_angstrom": [[10.88, 0.0, 0.0], [0.0, 10.88, 0.0], [0.0, 0.0, 31.562]], "sites_fractional": [["Si", 0.0266, 0.0178, 0.4319], ["Si", 0.2296, 0.217, 0.4346], ["Si", 0.9998, 0.4945, 0.4309], ["Si", 0.306, 0.7868, 0.4375], ["Si", 0.4968, 0.0001, 0.4231], ["Si", 0.6952, 0.1993, 0.4334], ["Si", 0.523, 0.5275, 0.4249], ["Si", 0.7367, 0.7195, 0.4332], ["Si", 0.1296, 0.3684, 0.3906], ["Si", 0.367, 0.1251, 0.3844], ["Si", 0.1377, 0.8713, 0.3923], ["Si", 0.3796, 0.6381, 0.3864], ["Si", 0.6225, 0.3654, 0.3891], ["Si", 0.868, 0.1181, 0.3917], ["Si", 0.6359, 0.8708, 0.3886], ["Si", 0.8736, 0.617, 0.3875], ["Si", 0.9957, 0.249, 0.3473], ["Si", 0.2465, 0.9953, 0.3439], ["Si", 0.0039, 0.7498, 0.3474], ["Si", 0.25, 0.5013, 0.3467], ["Si", 0.4961, 0.25, 0.344], ["Si", 0.753, 0.9985, 0.3447], ["Si", 0.5057, 0.7555, 0.3436], ["Si", 0.7474, 0.4933, 0.345], ["Si", 0.125, 0.125, 0.3016], ["Si", 0.375, 0.375, 0.3016], ["Si", 0.125, 0.625, 0.3016], ["Si", 0.375, 0.875, 0.3016], ["Si", 0.625, 0.125, 0.3016], ["Si", 0.875, 0.375, 0.3016], ["Si", 0.625, 0.625, 0.3016], ["Si", 0.875, 0.875, 0.3016], ["Si", 0.0, 0.0, 0.2585], ["Si", 0.25, 0.25, 0.2585], ["Si", 0.0, 0.5, 0.2585], ["Si", 0.25, 0.75, 0.2585], ["Si", 0.5, 0.0, 0.2585], ["Si", 0.75, 0.25, 0.2585], ["Si", 0.5, 0.5, 0.2585], ["Si", 0.75, 0.75, 0.2585], ["Si", 0.125, 0.375, 0.2154], ["Si", 0.375, 0.125, 0.2154], ["Si", 0.125, 0.875, 0.2154], ["Si", 0.375, 0.625, 0.2154], ["Si", 0.625, 0.375, 0.2154], ["Si", 0.875, 0.125, 0.2154], ["Si", 0.625, 0.875, 0.2154], ["Si", 0.875, 0.625, 0.2154], ["Si", 0.0, 0.25, 0.1724], ["Si", 0.25, 0.0, 0.1724], ["Si", 0.0, 0.75, 0.1724], ["Si", 0.25, 0.5, 0.1724], ["Si", 0.5, 0.25, 0.1724], ["Si", 0.75, 0.0, 0.1724], ["Si", 0.5, 0.75, 0.1724], ["Si", 0.75, 0.5, 0.1724], ["Si", 0.125, 0.125, 0.1293], ["Si", 0.375, 0.375, 0.1293], ["Si", 0.125, 0.625, 0.1293], ["Si", 0.375, 0.875, 0.1293], ["Si", 0.625, 0.125, 0.1293], ["Si", 0.875, 0.375, 0.1293], ["Si", 0.625, 0.625, 0.1293], ["Si", 0.875, 0.875, 0.1293], ["Si", 0.9972, 0.0016, 0.0854], ["Si", 0.2553, 0.248, 0.0863], ["Si", 0.9957, 0.5024, 0.0861], ["Si", 0.2467, 0.7545, 0.0859], ["Si", 0.4964, 0.001, 0.0854], ["Si", 0.7487, 0.2545, 0.0846], ["Si", 0.4975, 0.4997, 0.0861], ["Si", 0.7499, 0.7531, 0.0864], ["Si", 0.1258, 0.3717, 0.0458], ["Si", 0.3732, 0.1234, 0.0396], ["Si", 0.1207, 0.8759, 0.0415], ["Si", 0.3773, 0.6306, 0.0434], ["Si", 0.6209, 0.3809, 0.0409], ["Si", 0.878, 0.1315, 0.0412], ["Si", 0.6273, 0.8803, 0.0434], ["Si", 0.8674, 0.6247, 0.0424], ["Si", 0.0231, 0.2408, 0.9994], ["Si", 0.2204, 0.0224, 0.9978], ["Si", 0.0113, 0.7292, 0.0012], ["Si", 0.2112, 0.5369, 0.0102], ["Si", 0.5168, 0.2356, 0.9988], ["Si", 0.7279, 0.0297, 0.0008], ["Si", 0.5196, 0.739, 0.0017], ["Si", 0.7205, 0.5291, 0.9978], ["O", 0.2419, 0.202, 0.9036], ["Ti", 0.797, 0.0408, 0.5755], ["N", 0.1692, 0.5869, 0.8276], ["O", 0.6929, 0.6162, 0.6706], ["O", 0.8599, 0.7483, 0.6304], ["O", 0.4061, 0.028, 0.6093], ["Si", 0.9157, 0.83, 0.5012], ["Ti", 0.6046, 0.1559, 0.8212], ["O", 0.3495, 0.9328, 0.6845], ["O", 0.9022, 0.604, 0.8134], ["O", 0.0104, 0.9773, 0.7714], ["O", 0.0248, 0.4029, 0.8065], ["O", 0.2057, 0.2583, 0.5662], ["O", 0.9285, 0.4245, 0.4696], ["Ti", 0.6503, 0.0001, 0.9063], ["O", 0.8624, 0.3039, 0.8817], ["Ti", 0.8549, 0.3315, 0.5117], ["Ti", 0.3062, 0.5569, 0.8678], ["N", 0.4937, 0.0513, 0.9196], ["O", 0.0061, 0.5357, 0.886], ["O", 0.5645, 0.8492, 0.883], ["Si", 0.679, 0.7801, 0.8601], ["Ti", 0.5927, 0.4563, 0.5742], ["O", 0.3706, 0.4096, 0.8824], ["N", 0.9696, 0.0728, 0.9038], ["O", 0.1475, 0.4779, 0.608], ["N", 0.1025, 0.7536, 0.6237], ["O", 0.2291, 0.4202, 0.7587], ["O", 0.471, 0.2007, 0.8488], ["O", 0.7428, 0.3945, 0.5493], ["O", 0.3134, 0.2721, 0.4741], ["N", 0.9885, 0.3299, 0.9583], ["O", 0.3529, 0.6443, 0.6684], ["N", 0.1141, 0.6205, 0.981], ["Si", 0.8708, 0.1585, 0.8706], ["O", 0.9238, 0.147, 0.8223], ["Si", 0.2669, 0.6806, 0.7996], ["O", 0.9976, 0.2837, 0.6359], ["O", 0.9784, 0.0504, 0.6948], ["O", 0.7061, 0.6311, 0.8644], ["Ti", 0.368, 0.3998, 0.5064], ["O", 0.0868, 0.603, 0.4515], ["Ti", 0.4054, 0.6966, 0.535], ["O", 0.7917, 0.9373, 0.7352], ["Ti", 0.9287, 0.8971, 0.9116], ["O", 0.2622, 0.3835, 0.672], ["O", 0.7423, 0.2578, 0.4782], ["O", 0.4162, 0.173, 0.6753], ["Ti", 0.4225, 0.3387, 0.6673], ["O", 0.802, 0.7564, 0.4786], ["O", 0.2096, 0.8176, 0.8024], ["O", 0.5047, 0.8258, 0.5439], ["O", 0.7352, 0.4046, 0.7091], ["N", 0.1416, 0.0368, 0.8409], ["Ti", 0.6192, 0.4133, 0.7495], ["O", 0.9816, 0.8085, 0.7096], ["O", 0.3906, 0.0802, 0.5323], ["Si", 0.1779, 0.8868, 0.8462], ["Ti", 0.0768, 0.417, 0.6694], ["Si", 0.1018, 0.3442, 0.7668], ["O", 0.6265, 0.6215, 0.4456], ["O", 0.2493, 0.9742, 0.9486], ["Si", 0.7732, 0.4907, 0.6689], ["N", 0.717, 0.1143, 0.8671], ["N", 0.577, 0.1058, 0.4539], ["Ti", 0.689, 0.729, 0.6251], ["Ti", 0.4013, 0.2513, 0.9002], ["O", 0.6544, 0.6153, 0.5869], ["Ti", 0.4389, 0.7901, 0.685], ["Si", 0.9397, 0.9424, 0.7279], ["Ti", 0.1495, 0.6334, 0.503], ["O", 0.96, 0.9293, 0.4668], ["O", 0.6179, 0.635, 0.9856], ["Si", 0.7536, 0.6254, 0.814], ["O", 0.5466, 0.8048, 0.7282], ["Ti", 0.6541, 0.8863, 0.7632], ["O", 0.6781, 0.5309, 0.7846], ["Si", 0.3393, 0.0558, 0.6557], ["Ti", 0.545, 0.9494, 0.5804], ["Ti", 0.1472, 0.0675, 0.9018], ["Ti", 0.0436, 0.8585, 0.5763], ["Ti", 0.2904, 0.5203, 0.7164], ["O", 0.6976, 0.9087, 0.6027], ["N", 0.635, 0.07, 0.5509], ["O", 0.4519, 0.8041, 0.9622], ["N", 0.1989, 0.0943, 0.6365], ["Ti", 0.4063, 0.9095, 0.9191], ["N", 0.9635, 0.7797, 0.9527], ["O", 0.5848, 0.0129, 0.7914], ["O", 0.7745, 0.4814, 0.953], ["N", 0.2949, 0.7195, 0.4876], ["O", 0.5298, 0.8043, 0.6385], ["O", 0.7972, 0.1566, 0.6209], ["Si", 0.0492, 0.0908, 0.8022], ["O", 0.1366, 0.5788, 0.6841], ["O", 0.4742, 0.5392, 0.5418], ["O", 0.6278, 0.2774, 0.78], ["O", 0.4985, 0.3966, 0.6196], ["O", 0.4615, 0.2864, 0.9541], ["O", 0.0343, 0.3552, 0.7206], ["O", 0.9673, 0.9954, 0.607], ["O", 0.8769, 0.9098, 0.5432], ["O", 0.8677, 0.1864, 0.5477], ["O", 0.4355, 0.4796, 0.463], ["O", 0.3039, 0.8998, 0.8735], ["Ti", 0.0863, 0.6793, 0.9181], ["O", 0.388, 0.6545, 0.8301], ["O", 0.9873, 0.3788, 0.5567], ["Ti", 0.2235, 0.6322, 0.6264], ["O", 0.2524, 0.646, 0.9119], ["Ti", 0.0294, 0.1066, 0.6446], ["N", 0.0705, 0.8267, 0.8819], ["O", 0.3003, 0.6886, 0.5788], ["O", 0.4045, 0.8997, 0.4465], ["O", 0.1193, 0.1996, 0.7762], ["N", 0.1197, 0.1239, 0.4509], ["Ti", 0.9038, 0.4151, 0.9226], ["Si", 0.1361, 0.3937, 0.5634], ["Si", 0.0235, 0.533, 0.8324], ["O", 0.6314, 0.1408, 0.99], ["O", 0.3053, 0.6572, 0.751], ["O", 0.1186, 0.1287, 0.9852], ["N", 0.2106, 0.4773, 0.5252], ["O", 0.5042, 0.314, 0.5332], ["O", 0.7508, 0.4091, 0.6266], ["N", 0.0296, 0.7484, 0.527], ["N", 0.7037, 0.775, 0.806], ["Ti", 0.8567, 0.2959, 0.5986], ["O", 0.1676, 0.9632, 0.5586], ["O", 0.7611, 0.9774, 0.9529], ["Ti", 0.9837, 0.7034, 0.6646], ["Ti", 0.26, 0.0935, 0.5724], ["Ti", 0.5284, 0.1529, 0.5133], ["O", 0.9206, 0.5273, 0.6684], ["O", 0.7885, 0.8627, 0.8812], ["O", 0.4668, 0.4332, 0.7166]]}, "definitions": "The barrier for holes is the channel's valence edge less the insulator's, and that for electrons is the insulator's conduction edge less the channel's. By our own rule, the glass's valence edge passes over one filled level for every 20 anions, which in oxides usually puts it 0.2 to 0.7 eV under the highest, and with nitrogen can put it further. Its conduction edge passes over up to as many empty levels that are spread over fewer than ten atoms.", "notes_on_the_results": {"why_null": "Most of this design's stacks have no gap, so charge can cross their interfaces and pin the line-up. The mean barriers are left null, as are those of each stack with no gap."}, "run_times": ["r²SCAN and HSE06 on the channel's crystal in our DFT code (8 atoms): 26 s on 16 vCPUs (Intel Xeon).", "melt, quench and vibrations of the glass with PET-MAD, 6 runs (113 atoms): 839 to 3,298 s each on 4 vCPUs (AMD EPYC, Intel Xeon).", "r²SCAN relaxation of the glass in our DFT code, 6 runs (113 atoms): 209 to 573 s each on 16 vCPUs (AMD EPYC).", "levels of the glass in our DFT code, once with HSE06 and twice with dielectric-dependent PBE0, 6 runs (113 atoms): 339 to 534 s each on 16 vCPUs (AMD EPYC, Intel Xeon).", "melt and quench of the insulator on the channel with PET-MAD, 10 runs (224 atoms): 439 to 985 s each on 16 vCPUs (AMD EPYC, Intel Xeon).", "r²SCAN relaxation of the stack in our DFT code, 10 runs (224 atoms): 109 to 257 s each on 16 vCPUs (AMD EPYC, Intel Xeon)."]}